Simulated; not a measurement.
{"reaction": "[AlMe2Br]2 → 2 AlMe2Br", "what": "Splitting the dimer of bromodimethylaluminium, in the gas", "ligands": {"Me": "methyl"}, "about": "Each species is calculated as one uncharged molecule in vacuum, in its lowest form found, whatever its form in a real solid, liquid or vapour. Molecules are chosen to fill series, and some have never been made.", "series": ["Splitting the dimer of MMe2Br, in the gas", "Splitting the dimer of AlBrZ2, in the gas", "Splitting the dimer of AlMe2Z, in the gas"], "method": {"program": "The DFT code, in Gaussian basis sets, with all electrons and scalar relativity (X2C).", "structures": "Shapes, conformers and spins were searched with the learned potential OrbMol-v2. The lowest few of each spin were then relaxed in PBE0-D3(BJ), which also gave the harmonic vibrations. That used x2c-TZVPPall on C and H, and the energies' basis on other atoms.", "energies": "Single points on those structures, each with a search for lower electronic states, in x2c-TZVPPall (quadruple zeta from K on) with added diffuse functions, and with no counterpoise correction. Open shells are unrestricted, and so is a singlet where that lowers it. Each species has the spin that is lowest in ωB97M-V, which is the main method. ωB97M(2) is a double hybrid.", "CCSD(T)": "On restricted Hartree–Fock orbitals, in x2c-TZVPPall, plus MP2's change on going to x2c-QZVPPall with added diffuse functions. Hf to Hg instead have cc-pwCVTZ-PP and cc-pwCVQZ-PP, with core potentials. The valence is correlated, with any shells just under it, and the rest is frozen. It isn't extrapolated to a complete basis.", "thermal_terms": "An ideal gas at 1 bar, of rigid rotors with PBE0-D3(BJ)'s unscaled harmonic vibrations. The entropy of modes under about 100 cm⁻¹ is damped by Grimme's formula. Only one conformer counts, so entropies and free energies of floppy molecules are rough. All the methods share these terms, and the spin–orbit shift.", "charges_and_bond_orders": "Intrinsic charges and spin populations come from the DFT code's own form of intrinsic atomic orbitals, and bond orders are Wiberg–Mayer indices in similar orbitals.", "spin_orbit_coupling": "Only degenerate radicals' first-order lowering is counted, from their PBE0 orbitals, or for a free atom from the DFT code's built-in PBE atom."}, "check_against_measurements": "On 20 measured enthalpies of splitting dimers (halides of Li, Na, K, Al, Ga, In, Sn and Fe, and Al2Me6), ωB97M-V is off by a mean of 5 kJ/mol (3.1%), and passes the marks that were set beforehand. Its changes between like molecules are 14% off, and 28 of the 28 clear ones have the right sign. The other methods' mean errors are PBE0-D3(BJ) 3.7%, r²SCAN-D4 3.7%, ωB97M(2) 2.9%, CCSD(T) 1.5% on 12. CCSD(T)'s leaves out 2 cases with a free Cu atom or opposed spins, withheld by a rule made after this check showed that such values can be far off.", "check_of_the_search": "Of 139 random reactions that were searched again, with 2.5 times the effort and other random starts, 0 of 263 species and 2 of 32 saddles came out over 4 kJ/mol lower. The largest fall in a barrier was 41 kJ/mol (13%). The reaction enthalpies moved by a mean of 0.1 kJ/mol (0.04%). That leaves out 1 whose repeat hadn't ended.", "products_less_reactants": {"enthalpy_at_298_K_kJ_per_mol": {"ωB97M-V": 121.7, "PBE0-D3(BJ)": 126.8, "r²SCAN-D4": 122.0, "ωB97M(2)": 118.3, "CCSD(T)": 121.1}, "agreement": "The 5 values agree on its sign. They span 8 kJ/mol, or 7% of ωB97M-V's.", "its_parts_kJ_per_mol": {"ωB97M-V electronic energy": 127.2, "spin–orbit shift": 0.0, "PBE0-D3(BJ) zero-point energy": -5.4, "heating to 298 K": -0.1}, "PBE0-D3(BJ)_entropy_at_298_K_J_per_mol_K": 196, "ωB97M-V_Gibbs_energy_at_1_bar_kJ_per_mol": {"298 K": 63, "500 K": 24, "700 K": -14}, "D3(BJ)_dispersion's_part_of_PBE0's_value_kJ_per_mol": 21.2}, "ceilings_on_the_rate": {"method": "A rough ceiling, as no path was searched: the equilibrium constant, times the rate at which the two products would rejoin if every collision of hard spheres 5 Å across did so, and at most kT/h. A barrier to rejoining, a change of spin or the need to line up makes the real rate lower, perhaps by powers of ten. It's the forward rate alone, in the high-pressure limit, so a small molecule at a reactor's pressure can be far slower, and a surface far faster. The rates aren't checked against measurements, and an error of 10 kJ/mol changes one 8-fold at 300 °C. The methods share their entropies, whose error can be tenfold too, and isn't in the spread.", "200 °C": {"log10_of_the_rate_per_s": {"ωB97M-V": 6.1, "PBE0-D3(BJ)": 5.6, "r²SCAN-D4": 6.1, "ωB97M(2)": 6.5, "CCSD(T)": 6.2}, "spread_across_methods_in_powers_of_ten": 0.9, "in_ωB97M-V": {"set_by": "the products' parting", "ΔH_kJ_per_mol": 119, "log10_of_the_prefactor_of_exp(−ΔH/RT)_per_s": 19.3}}, "300 °C": {"log10_of_the_rate_per_s": {"ωB97M-V": 8.4, "PBE0-D3(BJ)": 7.9, "r²SCAN-D4": 8.4, "ωB97M(2)": 8.7, "CCSD(T)": 8.5}, "spread_across_methods_in_powers_of_ten": 0.8, "in_ωB97M-V": {"set_by": "the products' parting", "ΔH_kJ_per_mol": 117, "log10_of_the_prefactor_of_exp(−ΔH/RT)_per_s": 19.1}}, "400 °C": {"log10_of_the_rate_per_s": {"ωB97M-V": 10.0, "PBE0-D3(BJ)": 9.6, "r²SCAN-D4": 9.9, "ωB97M(2)": 10.2, "CCSD(T)": 10.0}, "spread_across_methods_in_powers_of_ten": 0.7, "in_ωB97M-V": {"set_by": "the products' parting", "ΔH_kJ_per_mol": 116, "log10_of_the_prefactor_of_exp(−ΔH/RT)_per_s": 19.0}}}, "species": [{"species": "[AlMe2Br]2", "name": "bromodimethylaluminium dimer", "formula": "C4H12Al2Br2", "spin": "singlet", "starts_relaxed": {"by the learned potential": 48, "by DFT, until clearly higher": 1}, "in_PBE0-D3(BJ)": {"bonds_to_the_centre": [{"ligand": "Me", "count": 4, "distances_Å": {"Al–C": 1.943}, "bond_order": 0.83, "relaxed_force_constant_N_per_m": 237, "ligand's_intrinsic_charge_e": -0.37}, {"ligand": "Br", "count": 2, "binds": "bridging", "distances_Å": {"Al–Br": [2.477, 2.478]}, "sum_of_those_bonds'_orders": 1.14, "ligand's_intrinsic_charge_e": -0.22}], "angles_degrees": {"Br–Al–Br": [93], "Br–Al–C": [107], "C–Al–C": [128]}, "distance_between_the_centres_Å": 3.399, "bond_order_between_the_centres": 0.04, "centre's_charge_e": {"intrinsic": 0.96, "Bader": 2.31}, "dipole_moment_D": 0.0, "highest_filled_level_eV": -7.59, "orbital_gap_eV": 7.09, "zero_point_energy_kJ_per_mol": 383.5, "entropy_at_298_K_J_per_mol_K": 528, "strongest_harmonic_infrared_bands_[cm⁻¹,km/mol]": [[254, 106], [576, 74], [723, 452], [729, 134], [1221, 108]], "atoms_Å": "Al 0.000 0.000 0.000; C 1.485 -0.749 1.004; H 1.146 -1.548 1.669; H 2.248 -1.167 0.344; H 1.964 0.013 1.625; C -1.603 0.860 0.683; H -2.172 0.178 1.322; H -2.262 1.185 -0.125; H -1.353 1.739 1.283; Br 0.955 1.486 -1.738; Al 0.207 -0.205 -3.387; C 1.796 -1.058 -4.108; H 2.355 -0.369 -4.748; H 2.469 -1.396 -3.317; H 1.533 -1.929 -4.716; C -1.298 0.553 -4.355; H -0.969 1.351 -5.027; H -2.043 0.974 -3.678; H -1.794 -0.207 -4.966; Br -0.717 -1.707 -1.647"}}, {"species": "AlMe2Br", "name": "bromodimethylaluminium", "formula": "C2H6AlBr", "spin": "singlet", "starts_relaxed": {"by the learned potential": 16, "by DFT, until clearly higher": 1}, "in_PBE0-D3(BJ)": {"bonds_to_the_centre": [{"ligand": "Me", "count": 2, "distances_Å": {"Al–C": 1.942}, "bond_order": 0.83, "relaxed_force_constant_N_per_m": 237, "ligand's_intrinsic_charge_e": -0.37}, {"ligand": "Br", "count": 1, "distances_Å": {"Al–Br": 2.271}, "bond_order": 1.0, "relaxed_force_constant_N_per_m": 194, "ligand's_intrinsic_charge_e": -0.33}], "angles_degrees": {"Br–Al–C": [117], "C–Al–C": [126]}, "centre's_charge_e": {"intrinsic": 1.07, "Bader": 2.29}, "dipole_moment_D": 2.14, "highest_filled_level_eV": -7.76, "orbital_gap_eV": 6.97, "zero_point_energy_kJ_per_mol": 189.0, "entropy_at_298_K_J_per_mol_K": 362, "strongest_harmonic_infrared_bands_[cm⁻¹,km/mol]": [[360, 38], [687, 55], [723, 92], [746, 158], [1219, 46]], "atoms_Å": "Al 0.000 0.000 0.000; C -1.172 -0.547 -1.448; H -1.976 -1.202 -1.109; H -0.615 -1.059 -2.238; H -1.633 0.333 -1.908; C 1.740 0.838 -0.199; H 2.164 0.688 -1.195; H 2.450 0.464 0.542; H 1.656 1.918 -0.037; Br -0.742 -0.313 2.123"}}], "notes_on_the_results": {"remarks": ["The dimer is bridged by 2 Br."]}, "run_times": ["search over shapes, conformers and spins, with the learned potential OrbMol-v2, 2 runs (10 to 20 atoms): 27 to 231 s each on 4 vCPUs (AMD EPYC).", "PBE0-D3(BJ) relaxations and vibrations, in the DFT code (20 atoms): 361 s on 8 vCPUs (AMD EPYC).", "single points in four functionals, with PBE0's charges and bond orders, in the DFT code (20 atoms): 203 s on 8 vCPUs (AMD EPYC).", "PBE0-D3(BJ) relaxations and vibrations, in the DFT code (10 atoms): 84 s on 4 vCPUs (AMD EPYC).", "single points in four functionals, with PBE0's charges and bond orders, in the DFT code (10 atoms): 77 s on 4 vCPUs (AMD EPYC).", "CCSD(T) in a triple-zeta basis, and MP2 in a quadruple-zeta one, in the DFT code (20 atoms): 540 s on 32 vCPUs (AMD EPYC).", "CCSD(T) in a triple-zeta basis, and MP2 in a quadruple-zeta one, in the DFT code (10 atoms): 40 s on 8 vCPUs (AMD EPYC)."]}